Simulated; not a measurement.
{"formula": "LaScIrO6", "space_group": "P-31c", "property": "Bader charges", "method": {"name": "r²SCAN, with Bader's analysis of the density", "program": "our DFT code", "known_error": "In our tests on over 100 crystals, our DFT code's and VASP's mean charges of an element differed by 0.01 e in the median, and by about 0.3 e at most, in perchlorates, where our DFT code's match a calculation with all the electrons."}, "notes": ["A Bader charge is not an oxidation state: in a salt it's usually smaller, and in an alloy it also counts how the atoms share the space.", "Our own script averages the atoms' charges, and gives any maximum of the density on a bond between two like atoms of a non-metal or metalloid to those atoms.", "The values leave out spin–orbit coupling.", "The remaining notes are on the crystal's structure and ground state.", "With spin–orbit coupling a gap in r²SCAN is usually too narrow, so it needn't be nearer the real one than the gap without.", "The magnetic orders were compared without spin–orbit coupling, which is strong on Ir, and can change which is lowest.", "r²SCAN can choose the wrong magnetic order, or give one to a crystal that really has none."], "caution": "The crystal's structure or ground state is in some doubt; see the notes after the results.", "values": {"mean_charges_e": {"La": 2.29, "Sc": 2.1, "Ir": 2.3, "O": -1.12}, "mean_basin_volumes_Å3": {"La": 19.3, "Sc": 8.3, "Ir": 10.6, "O": 14.5}}, "structure": {"cell": {"a": 5.294, "c": 10.319}, "sites": [["La", "2b", 0, 0, 0], ["Sc", "2c", "1/3", "2/3", 0.25], ["Ir", "2d", "2/3", "1/3", 0.25], ["O", "12i", 0.0238, 0.3765, 0.6442]], "relaxed_in": "r²SCAN", "starting_structure": "a calculated one from the Alexandria database"}, "ground_state": {"method": "r²SCAN", "program": "our DFT code", "energy_above_hull_meV_per_atom": 20, "magnetic_order": "antiferromagnetic", "kind_of_order_is_decided_in_this_method": false}, "notes_on_the_results": {"notes": ["The remaining notes are on the crystal's structure and ground state.", "The magnetic order is undecided, since the states that were compared may fill their orbitals differently.", "The ground state's band edges weren't searched for again with spin–orbit coupling, so its gap with that may be too wide.", "Without a U, the gap in r²SCAN of a compound with moments on an open d shell can be several times too narrow."]}, "run_times": {"this_property": ["Our DFT code, r²SCAN single point with Bader charges (36 atoms, 90 k-points, spin-polarised): 42 s on 16 vCPUs (AMD EPYC)."]}}